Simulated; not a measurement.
{"formula": "Ba2YSbO6", "space_group": "Fm-3m", "property": "point defect", "of": {"defect": "interstitial H"}, "method": {"name": "r²SCAN supercell at one k-point, searched from several starting structures in PBEsol, relaxed in VASP, given its energies by single points in our DFT code, corrected for its size, and set against HSE06's band edges", "program": "VASP 6.6.1 for the supercells' structures, with our DFT code for their energies, our DFT code for the band edges and the permittivity, and pydefect 0.10.1 for the correction", "known_error": "Hydrogen's levels were 0.07 eV from measured ones on average in eight semiconductors, though in wide gaps it came out deep where a shallow state is also seen; formation energies were 0.5 eV off for Schottky and Frenkel pairs, nearly all in halides, and a like calculation of neutral oxygen vacancies was 0.8 eV off. All those tests but the oxygen vacancies' had VASP's energies for the supercells, and not our DFT code's. The cells weren't relaxed again in our DFT code, which would usually change the energies only slightly."}, "notes": ["Charges from +1 to −1 were calculated, in a supercell of 60 atoms whose images lie 10.3 Å apart. There, at one mean-value k-point, away from Γ, VASP relaxed nine defect structures with PBEsol, and then, with r²SCAN, the best at each charge that the defect held. A relaxation stops, often at its first step in the second functional, once it is predicted to gain under 4 meV more in the first or 8 meV in the second, and that gain is counted. One that runs out of steps may have up to 50 meV left. The size correction (after Kumagai and Oba) uses a static permittivity of 22.", "Only its likeliest places were calculated, so a lower one may have been missed. Only the nearest neighbours are listed, so longer bonds may be left out. HSE06 often makes so wide a gap too narrow, by a few tenths of an eV or, in the widest, by over 2 eV, so levels may lie further from one edge or both than is given, and one just inside the true gap may be missed. The edges' error also passes into the formation energies of charged states, and of those with a shallow or localised carrier.", "The remaining notes are on the crystal's structure and ground state.", "The gap in r²SCAN is typically 20 to 30% too narrow, by our tests."], "values": {"host_band_gap_eV": 5.72, "stable_charges": [1, -1], "transition_levels": [{"charges": "+1/-1", "above_valence_band_eV": 4.03, "below_conduction_band_eV": 1.69}], "formation_energy_with_fermi_level_at_valence_band_top_eV": {"+1": -1.41, "0": 3.5, "-1": 6.65}, "formation_energy_with_fermi_level_in_mid_gap_eV": 1.45, "growth_for_these_energies": {"favours_the_defect": "most", "chemical_potentials_from_elements_at_0_K_eV": {"H": -0.71}, "in_equilibrium_with": ["H₂ gas at 1000 K and 1 bar"]}}, "structure": {"cell": {"a": 8.434}, "sites": [["Ba", "8c", 0.25, 0.25, 0.25], ["Y", "4a", 0, 0, 0], ["Sb", "4b", 0.5, 0.5, 0.5], ["O", "24e", 0.2639, 0, 0]], "relaxed_in": "r²SCAN", "starting_structure": "a calculated one from the Materials Project"}, "ground_state": {"method": "r²SCAN", "program": "our DFT code", "energy_above_hull_meV_per_atom": 0, "magnetic_order": "none"}, "notes_on_the_results": {"notes": ["Aligned by the mean electrostatic potential, HSE06's valence-band top lies 0.79 eV below r²SCAN's, and its conduction-band bottom 0.27 eV above r²SCAN's, whose gap is 4.67 eV with the supercell's settings. These values leave out spin–orbit coupling, which hardly changes the ground state's gap. Unless it is said below, a deep level stays put while those edges move, so its depth changes by that edge's shift.", "The formation energies and levels are from single points in our DFT code with r²SCAN, at the same k-point, on the structures that VASP relaxed: the perfect cell's and the defect's at charges of +1, 0 and −1. The elements' energies are our DFT code's too, as the chemical potentials are. The structures, the spins and the orbitals that decide which states count are VASP's. So are r²SCAN's own gap and band edges above.", "The level (+1/−1) takes more than one electron at once (negative U), and there the charge 0 lies 0.88 eV higher.", "At a charge of +1, it has 1 O at 0.98 Å. At a charge of −1, it has 1 Y at 2.04 Å, 2 O at 2.28 Å and 2 Ba at 2.34 Å.", "H₂ is taken as no richer than at 1000 K and 1 bar, and all else is at 0 K. Steam and hydrogen's other gaseous compounds are counted only as solids at 0 K, so in a crystal that hydrogen reduces easily the true formation energy is higher. With the Fermi level less than 1.41 eV above the valence-band top its energy is below zero, so it would form until it had pushed the Fermi level back."]}, "run_times": {"this_property": ["Our DFT code, HSE06 single point with band energies (10 atoms, 4×4×4 k-mesh, bands at 1 k-point): 16 s on 16 vCPUs (AMD EPYC).", "Our DFT code, r²SCAN single point with band energies (10 atoms, 5×5×5 k-mesh, bands at 4 k-points): 8 s on 4 vCPUs (Intel Xeon).", "Our DFT code, r²SCAN DFPT Γ-point phonons, permittivity and Born charges with their ground state (10 atoms, 4×4×4 k-mesh, further k-points of its own for the field's response): 40 s on 4 vCPUs (AMD EPYC).", "pydefect, finite-size charge corrections, 9 runs: 2 to 3 s each on 4 vCPUs (AMD EPYC), summing to 19 s.", "Our DFT code, r²SCAN single point, 4 runs (1 k-point): from 6 s (60 atoms) to 59 s (61 atoms, spin-polarised) on 4 vCPUs (Intel Xeon), summing to 2.2 min.", "Its runs, timed or not, include those on the perfect crystal, and any on an element, but not those behind its hull of competing phases."]}}